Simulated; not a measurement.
{"formula": "La(SH)3", "space_group": "P6_3/m", "property": "refractive index and optical absorption", "method": {"name": "r²SCAN by independent particles, moved to HSE06's gap, without excitons, local fields, phonons or spin–orbit coupling", "program": "dft", "known_error": "In our tests on 54 crystals with direct gaps over 1.2 eV, it missed the refractive index measured below the gap by 3% on average, while Abbe numbers were about a quarter too high, and absorption near the edge was often only half the measured."}, "notes": ["r²SCAN misplaces the f levels of La, so the transitions from or to them are unreliable.", "The onsets share the error of HSE06's gap. In our tests on 150 semiconductors to which it gave 1 to 4 eV, HSE06 missed the measured gap by 0.3 eV on average, and was up to about 1 eV too narrow in ionic ones.", "The remaining notes are on the crystal's structure and ground state.", "The gap in r²SCAN is typically 20 to 30% too narrow, by our tests."], "values": {"refractive_index_at_long_wavelengths": 2.11, "electronic_permittivity": 4.43, "refractive_index_at_589_nm": 2.18, "refractive_index_at_589_nm_by_polarisation": {"across c": 2.17, "along c": 2.2}, "birefringence_at_long_wavelengths": 0.018, "birefringence_at_589_nm": 0.027, "abbe_number": 20, "onset_of_direct_absorption_at_1_per_μm_eV": 3.99, "onset_above_band_gap_eV": 0.6, "onset_of_direct_absorption_at_10_per_μm_eV": 4.32, "direct_absorption_at_589_nm_per_μm": 0, "efficiency_of_an_ideal_solar_cell_0.5_μm_thick_by_direct_absorption_percent": 0.1}, "structure": {"cell": {"a": 8.043, "c": 4.456}, "sites": [["La", "2c", "1/3", "2/3", 0.25], ["H", "6h", 0.25, 0.1089, 0.25], ["S", "6h", 0.4026, 0.0834, 0.25]], "relaxed_in": "r²SCAN", "starting_structure": "a calculated one, made by putting other elements into a structure from the Materials Project or the Crystallography Open Database and relaxing it with the learned potential PET-OMat"}, "ground_state": {"method": "r²SCAN", "program": "dft", "energy_above_hull_meV_per_atom": 0, "magnetic_order": "none"}, "notes_on_the_results": {"notes": ["Every transition is moved up by 0.63 eV, which makes the least direct gap 3.39 eV, as in HSE06. That is also its band gap.", "The transition across r²SCAN's least direct gap, at Γ, is forbidden or nearly so: its Kane energy 2|p|²/m is under 0.01 eV. The first transition at that point whose mean Kane energy is 1 eV or more lies 1.68 eV higher.", "Direct absorption that is under 1 per μm, but can still matter in a thick piece, begins at the least direct gap of 3.39 eV.", "Some polarisation reaches 1 per μm at 3.80 eV, and at 4.00 eV all of them do, a spread of 0.20 eV. By axis, it is first reached at 4.00 eV across c and 3.80 eV along c. In between, the strongest absorption falls back to 0.78 per μm, at 3.88 eV.", "Up to 10 eV, the mean ε₂, smoothed by 0.1 eV, has peaks of 7.6 at 6.2 eV and 7.2 at 6.7 eV."]}, "run_times": {"this_property": ["HSE06 single point with band energies (14 atoms, 45 k-points, bands at 4 k-points): 8 s on 16 vCPUs (AMD EPYC).", "r²SCAN single point with independent-particle optics (14 atoms, 112 k-points, 106 bands, k·p interpolation between the k-points): 35 s on 4 vCPUs (AMD EPYC).", "r²SCAN single point with independent-particle optics (14 atoms, 112 k-points, 1 k-point for the optics, 49 empty bands): 22 s on 4 vCPUs (Intel Xeon).", "Together these used 5.9 vCPU-minutes."]}}